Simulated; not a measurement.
{"formula": "Mg2Ni3Sn2", "space_group": "R3m", "property": "electric field gradients and quadrupole couplings", "method": {"name": "r²SCAN", "program": "our DFT code", "known_error": "In our tests on 74 crystals, 83 quadrupole couplings of various elements lay typically 10% from the measured ones, and within 25% four times in five, though small ones can be far off."}, "notes": ["The gradients are for atoms at rest. Vzz is the tensor's principal value of largest size. A coupling is the size of eQVzz/h, for the isotope's tabulated quadrupole moment Q (Stone, IAEA, INDC(NDS)-0833, 2021). A site's number counts its element's sites in the structure's order.", "Spin–orbit coupling is left out, which can move the gradients at and beside Sn. In our tests it moved some heavy elements' by next to nothing, and Bi's in Bi₂Se₃ by over half."], "caution": "Some of these results are doubtful; see the notes after them.", "values": {"sites": {"Mg1": {"Vzz_1e21_V_per_m2": -1.31, "asymmetry": 0.0, "Vzz_axis": "along c (towards a neighbouring Ni)", "isotope": "25Mg", "quadrupole_coupling_size_MHz": 6.28, "highest_NQR_line_MHz": 1.89}, "Mg2": {"Vzz_1e21_V_per_m2": 1.29, "asymmetry": 0.0, "Vzz_axis": "along c (towards a neighbouring Ni)", "isotope": "25Mg", "quadrupole_coupling_size_MHz": 6.19, "highest_NQR_line_MHz": 1.86}, "Ni1": {"Vzz_1e21_V_per_m2": 1.62, "asymmetry": 0.0, "isotope": "61Ni", "quadrupole_coupling_size_MHz": 6.35, "highest_NQR_line_MHz": 3.17}, "Ni2": {"Vzz_1e21_V_per_m2": -1.72, "asymmetry": 0.0, "isotope": "61Ni", "quadrupole_coupling_size_MHz": 6.73, "highest_NQR_line_MHz": 3.37}, "Ni3": {"Vzz_1e21_V_per_m2": 1.48, "asymmetry": 0.0, "isotope": "61Ni", "quadrupole_coupling_size_MHz": 5.79, "highest_NQR_line_MHz": 2.89}, "Sn1": {"Vzz_1e21_V_per_m2": 6.22, "asymmetry": 0.0}, "Sn2": {"Vzz_1e21_V_per_m2": -6.27, "asymmetry": 0.0}}}, "structure": {"cell": {"a": 4.31, "c": 20.846}, "sites": [["Mg", "3a", 0, 0, 0], ["Mg", "3a", 0, 0, 0.4903], ["Ni", "3a", 0, 0, 0.125], ["Ni", "3a", 0, 0, 0.6166], ["Ni", "3a", 0, 0, 0.8712], ["Sn", "3a", 0, 0, 0.2485], ["Sn", "3a", 0, 0, 0.7438]], "relaxed_in": "r²SCAN", "starting_structure": "a calculated one from the Open Quantum Materials Database"}, "ground_state": {"method": "r²SCAN", "program": "our DFT code", "energy_above_hull_meV_per_atom": 0, "magnetic_order": "none"}, "notes_on_the_results": {"notes": ["The gradient at Ni1, Ni2 and Ni3 is less sure than the known error says. In our repeats of gradients over 0.3 × 10²¹ V/m² that passed our other checks, our DFT code's and VASP's sizes differed by over a quarter at 17 of 48 sites of Ni and 12 of 44 of Ir, against 4% of all others.", "At Ni1, Ni2, Ni3, Sn1 and Sn2, a coarser mesh of k-points may change the gradient by up to a quarter, or by 0.04 × 10²¹ V/m² where it is small."]}, "run_times": {"this_property": ["Our DFT code, r²SCAN single point with electric field gradients (7 atoms, 4,000 k-points): 26 s on 16 vCPUs (AMD EPYC).", "Our DFT code, r²SCAN single point with electric field gradients (7 atoms, 1,728 k-points): 45 s on 4 vCPUs (AMD EPYC).", "Together these used 9.9 vCPU-minutes."]}}